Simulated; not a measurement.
{"formula": "LaMg3Bi3", "space_group": "R-3", "property": "point defect", "of": {"defect": "Li on Mg's site"}, "method": {"name": "DD-RSH-CAM supercell at one k-point, with the atoms held where r²SCAN+rVV10 left them after a search in PBEsol, and corrected for its size", "program": "VASP 6.6.1, with our DFT code for the band gap and the permittivities, and pydefect 0.10.1 for the correction", "known_error": "Four deep acceptors' levels were 0.4 to 1.2 eV deeper than measured."}, "notes": ["Charges from +1 to −1 were calculated, in a supercell of 56 atoms whose images lie 12.2 Å apart. There, at one mean-value k-point, away from Γ, VASP relaxed eight defect structures with PBEsol, and then, with r²SCAN+rVV10, the best at each charge that the defect held. A relaxation stops, often at its first step in the second functional, once it is predicted to gain under 4 meV more in the first or 8 meV in the second, and that gain is counted. One that runs out of steps may have up to 50 meV left. The size correction (after Kumagai and Oba) uses a static permittivity of 18 to 24 by axis.", "Only the nearest neighbours are listed, so longer bonds may be left out.", "A shallow level's depth isn't the hybrid's own, since the model takes its mass and permittivity from the study in r²SCAN.", "The remaining notes are on the crystal's structure and ground state.", "Without spin–orbit coupling, the gap in r²SCAN+rVV10 of a compound of Pb, Bi or Po can be far wider than the real one, as it is in PbTe and Bi₂Te₃.", "With spin–orbit coupling a gap in r²SCAN+rVV10 is usually too narrow, so it needn't be nearer the real one than the gap without."], "caution": "Some of these results are doubtful; see the notes after them.", "structure": {"cell": {"a": 8.25, "c": 22.95}, "sites": [["La", "6c", 0, 0, 0.1663], ["Mg", "18f", 0.0022, 0.3343, 0.6235], ["Bi", "18f", 0.0014, 0.3319, 0.42]], "relaxed_in": "r²SCAN+rVV10", "starting_structure": "a guess, made by putting other elements into another crystal's structure, and relaxing or resizing it with learned potentials"}, "values": {"host_band_gap_eV": 0.94, "stable_charges": [0, -1], "transition_levels": [{"charges": "0/-1", "above_valence_band_eV": 0.01, "below_conduction_band_eV": 0.92, "kind": "shallow acceptor"}]}, "ground_state": {"method": "r²SCAN+rVV10", "program": "our DFT code", "energy_above_hull_meV_per_atom": 0, "magnetic_order": "none"}, "notes_on_the_results": {"notes": ["VASP then ran DD-RSH-CAM on two of the defect's structures and on the perfect cell, with the atoms held. Those are the states that were stable in r²SCAN or might become so, and the hybrid hasn't tested any other charge. The valence-band top is the perfect cell's highest level, moved by r²SCAN's step from its k-point to the true top, and the gap of 0.9 eV is DD-RSH-CAM's by our DFT code. These values leave out spin–orbit coupling, which narrows the ground state's gap by 0.48 eV. DD-RSH-CAM's share of exact exchange falls from 100% at short range to 8% at long range, which is the inverse of the crystal's electronic permittivity, and is half way between at 0.4 Å.", "As the Fermi level rises through the gap, the defect's charge goes from 0 to −1. (0/−1) is shallow: no deeper state of its hole was found, and a hydrogen-like model with a calculated band mass of 0.35 free-electron masses binds it by roughly 0.012 eV. No positive state was found to be stable in the gap.", "Counting from the valence-band top, the study from r²SCAN+rVV10's energies, in HSE06's gap of 1.0 eV, has (0/−1) shallow, about 0.012 eV from the valence-band top by a hydrogen-like model.", "At a charge of −1, it has 4 Bi at 2.86 to 3.04 Å and 3 Mg at 3.30 Å, where Mg had 4 Bi at 2.91 to 2.98 Å and 3 Mg at 3.38 to 3.41 Å.", "In DD-RSH-CAM some of the charge is in a band at a charge of 0, so that state is left out.", "Much of the conduction-band bottom lies on La, whose 4f levels r²SCAN+rVV10 misplaces, so the defect's levels are less sure than usual.", "These further numbers aren't settled. A state at a charge of 0 isn't counted, since some of the charge is in a band. If it is counted, then by DD-RSH-CAM's own states, at 0 and −1, (0/−1) lies 0.08 eV above the valence-band top. The energy of so spread a hole depends on the cell. At its one k-point, the perfect crystal's highest filled level lies 0.16 eV below the valence-band top, and the hole gains up to 0.12 eV by exchange with itself."]}, "run_times": {"this_property": ["Our DFT code, r²SCAN DFPT permittivity and Born charges with their ground state (14 atoms, 4×4×4 k-mesh, 6×6×6 k-mesh for the density and further k-points of its own for the field's response): 2.8 min on 16 vCPUs (AMD EPYC).", "Our DFT code, RPA@r²SCAN dielectric matrix at one q-point with its ground state (14 atoms, 1 k-point, 1,881 empty bands, 150 eV screening cutoff): 20 s on 16 vCPUs (AMD EPYC).", "Our DFT code, DD-RSH-CAM single point (14 atoms, 50 k-points): 1.9 min on 16 vCPUs (AMD EPYC).", "Our DFT code, DD-RSH-CAM's screened stand-in single point with band energies (14 atoms, 50 k-points, bands at 2 k-points): 5.2 min on 16 vCPUs (AMD EPYC).", "Our DFT code, r²SCAN single point, 2 runs (14 atoms): 7 s (25 k-points) and 18 s (98 k-points) on 4 vCPUs (AMD EPYC).", "Our DFT code, r²SCAN single point with band energies, 2 runs (14 atoms, 25 k-points): 8 s (bands at 32 k-points) and 15 s (bands at 44 k-points) on 16 vCPUs (AMD EPYC).", "Our DFT code, r²SCAN single point with band energies (14 atoms, 25 k-points, bands at 15 k-points): 11 s on 4 vCPUs (AMD EPYC).", "Our DFT code, HSE06 single point with band energies (14 atoms, 50 k-points, bands at 1 k-point): 2.5 min on 16 vCPUs (AMD EPYC).", "Our DFT code, r²SCAN single point with band energies (14 atoms, 50 k-points, bands at 4 k-points): 26 s on 4 vCPUs (Intel Xeon).", "Our DFT code, r²SCAN DFPT Γ-point phonons, permittivity and Born charges with their ground state (14 atoms, 4×4×4 k-mesh, 6×6×6 k-mesh for the density and further k-points of its own for the field's response): 3.4 min on 16 vCPUs (AMD EPYC).", "pydefect, finite-size charge corrections, 8 runs: 2 to 3 s each on 4 vCPUs, summing to 19 s.", "Its runs, timed or not, include those on the perfect crystal, and the semilocal search for the defect's structures."]}}